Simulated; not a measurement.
{"formula": "C20H14I2N4O2", "space_group": "P-1", "property": "electric field gradients and quadrupole couplings", "method": {"name": "r²SCAN+rVV10", "program": "dft", "known_error": "In our tests on 74 crystals, 83 quadrupole couplings of various elements lay typically 10% from the measured ones, and within 25% four times in five, though small ones can be far off."}, "notes": ["The gradients are for atoms at rest. Vzz is the tensor's principal value of largest size. A coupling is the size of eQVzz/h, for the isotope's tabulated quadrupole moment Q (Stone, IAEA, INDC(NDS)-0833, 2021). A site's number counts its element's sites in the structure's order.", "Spin–orbit coupling is left out, which can move the gradients at and beside I. In our tests it moved some heavy elements' by next to nothing, and Bi's in Bi₂Se₃ by over half.", "Our tests had no ²H, and no ¹⁴N in a molecule. Where water or a CH₃, NH₃ or NH₄ group turns, a measured coupling is an average, and can be far smaller.", "The remaining notes are on the crystal's structure and ground state.", "In a crystal of molecules, the gap in r²SCAN+rVV10 was typically 35 to 45% narrower than by G₀W₀ in our tests."], "structure": {"cell": {"a": 4.984, "b": 9.81, "c": 10.52, "alpha": 97.94, "beta": 93.57, "gamma": 101.42}, "sites": [["C", "2i", 0.0354, 0.1044, 0.18], ["C", "2i", 0.0489, 0.4675, 0.5383], ["C", "2i", 0.0669, 0.653, 0.8897], ["C", "2i", 0.1388, 0.3547, 0.2073], ["C", "2i", 0.1654, 0.8934, 0.9165], ["C", "2i", 0.1618, 0.4023, 0.6248], ["C", "2i", 0.1927, 0.2312, 0.2443], ["C", "2i", 0.2674, 0.3441, 0.7045], ["C", "2i", 0.4119, 0.2386, 0.351], ["C", "2i", 0.4469, 0.9398, 0.5372], ["H", "2i", 0.0641, 0.0047, 0.2057], ["H", "2i", 0.1157, 0.5577, 0.9182], ["H", "2i", 0.1614, 0.0897, 0.4467], ["H", "2i", 0.2526, 0.4562, 0.2555], ["H", "2i", 0.2883, 0.9914, 0.9682], ["H", "2i", 0.4336, 0.3377, 0.4166], ["H", "2i", 0.3886, 0.7603, 0.6874], ["O", "2i", 0.2025, 0.9062, 0.5551], ["N", "2i", 0.2183, 0.7749, 0.9515], ["N", "2i", 0.3555, 0.1209, 0.4208], ["I", "2i", 0.466, 0.2739, 0.846]], "relaxed_in": "r²SCAN+rVV10", "starting_structure": "a measured one from the Crystallography Open Database"}, "values": {"sites": {"C1": {"Vzz_1e21_V_per_m2": 2.8, "asymmetry": 0.04}, "C2": {"Vzz_1e21_V_per_m2": -1.53, "asymmetry": 0.08}, "C3": {"Vzz_1e21_V_per_m2": 2.91, "asymmetry": 0.68}, "C4": {"Vzz_1e21_V_per_m2": 2.88, "asymmetry": 0.05}, "C5": {"Vzz_1e21_V_per_m2": 2.85, "asymmetry": 0.68}, "C6": {"Vzz_1e21_V_per_m2": -1.45, "asymmetry": 0.07}, "C7": {"Vzz_1e21_V_per_m2": 3.66, "asymmetry": 0.29}, "C8": {"Vzz_1e21_V_per_m2": -1.46, "asymmetry": 0.08}, "C9": {"Vzz_1e21_V_per_m2": 2.79, "asymmetry": 0.44}, "C10": {"Vzz_1e21_V_per_m2": 3.22, "asymmetry": 0.28}, "H1": {"Vzz_1e21_V_per_m2": 2.85, "asymmetry": 0.06, "isotope": "2H", "quadrupole_coupling_size_MHz": 0.197, "highest_NQR_line_MHz": 0.151}, "H2": {"Vzz_1e21_V_per_m2": 2.79, "asymmetry": 0.07, "isotope": "2H", "quadrupole_coupling_size_MHz": 0.193, "highest_NQR_line_MHz": 0.148}, "H3": {"Vzz_1e21_V_per_m2": 3.04, "asymmetry": 0.17, "isotope": "2H", "quadrupole_coupling_size_MHz": 0.21, "highest_NQR_line_MHz": 0.166}, "H4": {"Vzz_1e21_V_per_m2": 2.86, "asymmetry": 0.06, "isotope": "2H", "quadrupole_coupling_size_MHz": 0.198, "highest_NQR_line_MHz": 0.151}, "H5": {"Vzz_1e21_V_per_m2": 2.82, "asymmetry": 0.08, "isotope": "2H", "quadrupole_coupling_size_MHz": 0.195, "highest_NQR_line_MHz": 0.15}, "H6": {"Vzz_1e21_V_per_m2": 2.66, "asymmetry": 0.07, "isotope": "2H", "quadrupole_coupling_size_MHz": 0.184, "highest_NQR_line_MHz": 0.141}, "H7": {"Vzz_1e21_V_per_m2": 2.65, "asymmetry": 0.05, "isotope": "2H", "quadrupole_coupling_size_MHz": 0.183, "highest_NQR_line_MHz": 0.14}, "O": {"Vzz_1e21_V_per_m2": -14.0, "asymmetry": 0.36, "isotope": "17O", "quadrupole_coupling_size_MHz": 8.67, "highest_NQR_line_MHz": 2.54}, "N1": {"Vzz_1e21_V_per_m2": -7.95, "asymmetry": 0.23, "isotope": "14N", "quadrupole_coupling_size_MHz": 3.93, "highest_NQR_line_MHz": 3.18}, "N2": {"Vzz_1e21_V_per_m2": -6.42, "asymmetry": 0.55, "isotope": "14N", "quadrupole_coupling_size_MHz": 3.18, "highest_NQR_line_MHz": 2.82}, "I": {"Vzz_1e21_V_per_m2": 135, "asymmetry": 0.01, "Vzz_axis": "towards a neighbouring C", "isotope": "127I", "quadrupole_coupling_size_MHz": 2249, "highest_NQR_line_MHz": 675}}}, "ground_state": {"method": "r²SCAN+rVV10", "program": "dft", "energy_above_hull_meV_per_atom": 407, "magnetic_order": "none"}, "notes_on_the_results": {"notes": ["By Löwdin's projections, I's p orbital along the axis of Vzz holds 0.94 electrons, and the two across it 1.89 each on average. These counts move charge from anions to cations, so they compare only between sites with like neighbours, and to about 0.03 electron. In our tests such counts followed large changes of a gradient, but not always those of about 10%.", "The remaining notes are on the crystal's structure and ground state.", "Its volume ends 6% smaller than in the measured structure from which it began. The calculation leaves out thermal and zero-point expansion."]}, "run_times": {"this_property": ["r²SCAN+rVV10 single point with electric field gradients (42 atoms, 84 k-points): 41 s on 16 vCPUs (Intel Xeon).", "r²SCAN+rVV10 single point (42 atoms, 84 k-points): 41 s on 16 vCPUs (Intel Xeon).", "Together these used 22 vCPU-minutes."]}}